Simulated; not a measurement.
{"formula": "Nb2C", "space_group": "Pnma", "property": "Bader charges", "method": {"name": "r²SCAN, with Bader's analysis of the density", "program": "our DFT code", "known_error": "In our tests on over 100 crystals, our DFT code's and VASP's mean charges of an element differed by 0.01 e in the median, and by about 0.3 e at most, in perchlorates, where our DFT code's match a calculation with all the electrons."}, "notes": ["Sites are numbered by element in the order of the structure's list, and are given only where an element's atoms differ by 0.05 e or more.", "A Bader charge is not an oxidation state: in a salt it's usually smaller, and in an alloy it also counts how the atoms share the space.", "Our own script averages the atoms' charges, and gives any maximum of the density on a bond between two like atoms of a non-metal or metalloid to those atoms.", "Electrons between the atoms, as in an electride, count as an atom's unless the density has a maximum there."], "values": {"mean_charges_e": {"Nb": 0.96, "C": -1.92}, "charges_of_unlike_sites_e": {"Nb1": 1.02, "Nb2": 0.9}, "mean_basin_volumes_Å3": {"Nb": 15.4, "C": 11.4}}, "structure": {"cell": {"a": 10.973, "b": 3.093, "c": 4.976}, "sites": [["Nb", "4c", 0.0461, 0.25, 0.246], ["Nb", "4c", 0.2033, 0.25, 0.7348], ["C", "4c", 0.3756, 0.25, 0.4902]], "relaxed_in": "r²SCAN", "starting_structure": "a calculated one from the Materials Project"}, "ground_state": {"method": "r²SCAN", "program": "our DFT code", "energy_above_hull_meV_per_atom": 0, "magnetic_order": "none"}, "run_times": {"this_property": ["Our DFT code, r²SCAN single point with Bader charges (12 atoms, 480 k-points): 20 s on 4 vCPUs (AMD EPYC)."]}}